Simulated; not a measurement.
{"defect": "Ge in place of Ga", "passivant": "H", "place": "3.1 Å into the Al₀.₂₅Ga₀.₇₅N from interface 1, the metal face, (0001), of Al₀.₂₅Ga₀.₇₅N under Si₃N₄", "stack": "Si₃N₄ on the polar faces of Al₀.₂₅Ga₀.₇₅N", "series": ["H beside an impurity on one Ga site of Al₀.₂₅Ga₀.₇₅N (at Ga120) in a stack of Si₃N₄ on the polar faces of Al₀.₂₅Ga₀.₇₅N, by the impurity"], "model": "The clean cell has 292 atoms and is 11.5 × 11.5 Å in the plane. It repeats 12 Å of Al₀.₂₅Ga₀.₇₅N and 11 Å of amorphous Si₃N₄, with no vacuum. In the plane the Al₀.₂₅Ga₀.₇₅N has r²SCAN's lattice constant of GaN (a = 3.184 Å). About a quarter of each plane's cations are Al, at random, but its band edges are an ordered alloy's. The film is one small network of about 3.0 g/cm³, which stands in for the glass. 10% of its atoms are H, which its band edges and permittivity leave out. Interface 1 has ten Ga–N and three Al–N bonds to the film. Interface 2 has seven N–Si bonds to the film, with three threefold N atoms left unbonded to it. Both faces' bonding was chosen by counting electrons, to fill every bond and to offset the crystal's polarisation. In r²SCAN the highest filled level, which lies mostly on N in the film, is 0.5 eV over the channel's valence edge. The cell has one twofold N atom, five fourfold N atoms and one fivefold Si atom. The cell has the bonds of a model of Si₃N₄ on the polar faces of GaN. That is one of 48 networks that were annealed by switching bonds under a model of springs, with 21 H atoms on chosen sorts of site. The learned potential PET-MAD relaxed the lowest, and r²SCAN chose among eight for a low energy, a clean gap, a small field in the channel and a usual density. The cell was aged until 47 anneals and pushes with PET-MAD proposed nothing that r²SCAN put 0.01 eV lower. r²SCAN then relaxed its atoms and its period. A real interface has many local structures, and this is only one.", "method": "Plane-wave PAW DFT in our DFT code, with waves that fade out about a cutoff of 510 eV and end at 561, the one k-point (¼, ¼, ¼) and 0.01 eV of Gaussian smearing. The meta-GGA r²SCAN and the screened hybrid HSE06 each relaxed all the atoms, at a fixed lattice. The learned potential PET-MAD, which knows no charge, relaxed 52 starts of the bare defect and 84 with the passivant, and proposed their forms. Rough neutral single points, and then the relaxed states' orbitals, suggested which charges could be stable with the Fermi level between about 0.0 and 4.0 eV on HSE06's scale below. No charge past ±4 was tried, nor past ±2 in a cell that differs from the clean one only by an O atom or an added H. r²SCAN relaxed the likeliest forms, and any that were built by rule, with the charge +1, 0 or −1 when bare and +2, +1 or 0 with the passivant. In each charge that the bare defect or the passivated one held, it also relaxed any new form among the lowest two that another learned potential found from those forms and 32 or more distortions. For the bare and the passivated defect that search had two rounds, whose starts and forms are counted together, repeats included. The second had more and other distortions, and handed up to twice as many forms to r²SCAN. HSE06 relaxed the lowest of them, and further starts. Each charge's lowest state was then solved again with a free spin and a search for lower electronic states. A charge counts only if it stays at the defect, and its periodic images are removed by this study's own solution of Komsa and Pasquarello's model for layered dielectrics. The single points are only of the charges that HSE06 holds. So small a cell can't show a shallow level. A layer's band edges are calculated apart, in the same functional on a k-mesh, and lined up by the potential at its inner atoms. They are the bulk material's, and lack a thin layer's confinement, though a monolayer's are those of the lone sheet. A crystal's have r²SCAN's shift from spin–orbit coupling, which nothing else has, and a glass's lie in the tails of its bands. No energy has vibrations or temperature.", "known_errors": "Against 10 measured activation energies of H₂'s reaction with dangling bonds and of the H's loss, with zero-point terms, HSE06 was 0.35 eV off on average (16% of their size). That missed our marks, but beat predicting no change between like cases. The others' mean misses were: HISS 0.36 eV (17%), r²SCAN 0.39 eV (18%). At the Si and Ge of a channel, its barriers counted from H₂ in the gas were on average 0.33 eV too low (21%), and its energies to free an H atom 0.48 eV too high (18%). Some of the measured barriers count from H₂ dissolved in the oxide, which could move that first error by 0.1 eV (6%) either way. Those are all in Si, SiGe, SiC or SiO₂, and no other material's, passivant's or step's energy was checked. r²SCAN's anharmonic X–H stretches were on average 2.6% from 12 measured ones, some of them on free surfaces. That failed our check, as it did no better between like cases than predicting no change. Against 10 measured levels of dangling bonds at Si and SiC under SiO₂, HSE06 was 0.58 eV off on average (28% of the gap). That failed our check, as it did no better between like cases than predicting no change. On Si its +1/0 levels were on average 0.31 eV too low (28%), and its 0/−1 levels 0.13 eV too high (12%). On SiC those of a C adatom over a second-layer C, which may not be the measured centre, were 2.01 eV too high (62%). On the hollow site, which was tried afterwards, its +1/0 level was 0.43 eV too low (13%), and its 0/−1 level 0.92 eV too high (28%). Against 46 measured levels of main-group defects in bulk crystals, placed in the middle of such stacks' channels, HSE06 gave a value for 43, and was 0.13 eV off on average (7% of the gap). That missed our marks, but beat predicting no change between like cases. Against 24 measured levels of transition metals placed likewise, HSE06 was 0.18 eV off on average (13% of the gap). That passed our check. Against 9 measured levels in insulators, which are less surely assigned, HSE06 gave a value for 7, and was 0.54 eV off on average (8% of the insulator's calculated gap), mostly too low. That missed our marks, but beat predicting no change between like cases. Against 36 measured valence offsets at insulators, HSE06 was 0.73 eV off on average (36% of their size), mostly too low. That missed our marks, but beat predicting no change between like cases. HSE06's isotropic hyperfine couplings were a median of 22% from 9 measured ones. That missed our marks, but beat predicting no change between like cases. This stack's HSE06 barrier for holes from Al₀.₂₅Ga₀.₇₅N into amorphous Si₃N₄, at its (0001) face, is 0.83 eV (19% of the latter layer's calculated gap) under one laboratory's measurement. This stack's HSE06 barrier for electrons from Al₀.₂₅Ga₀.₇₅N into amorphous Si₃N₄, at its (0001) face, is 0.70 eV (94%) over one laboratory's measurement. At the nitride's K centre (a dangling bond on Si with three N behind it), HSE06 had the neutral's spin on that Si, as measured, at 6 of 6 sites, and the measured negative U at 2 of 6 sites (with no value at 1). The mean of its two levels was 1.22 eV too low (27% of the gap). This is no independent check. A 4×4 k-mesh moved r²SCAN's formation energies of seven defects by up to 0.03 eV (about 1%) in a stack on Si that is 12 Å wide, and a Si vacancy's by 0.18 eV (about 5%) in one of 11 Å. The search for forms had one round unless the method says two, and it can miss a lower one, above all in a glass. After one round, a harder search put some charge over 0.1 eV lower in r²SCAN in 18 of 70 random defects, by 0.55 eV on average (19% of those formation energies) and up to 1.3. After two, a third round did so in 8 of 50 others, by 0.47 eV on average (23% of those formation energies) and up to 1.0. A state with fewer than two unpaired electrons had our DFT code's light search for lower electronic states, and its standard one lowered none of 180 such states. In 139 defects, VASP's r²SCAN levels on the same structures differed by 0.02 eV on average (0.8% of the first layer's HSE06 gap). In 73 cases drawn at random, a wider search from another seed found a passivated form over 0.1 eV lower in r²SCAN for 21, by up to 3.44 eV (74% of its binding energy). In 69 cases, VASP's r²SCAN binding energy on the same structures differed by 0.03 eV on average (0.5%).", "notes": ["The lone interstitial: In HSE06's charge +1 it brings the new bonds N5–Al50 and N65–H293. In HSE06's charge −1 it brings the new bonds Al50–H293, Al51–H293 and Al56–H293.", "In HSE06 the valence band of amorphous Si₃N₄ reaches into the gap of Al₀.₂₅Ga₀.₇₅N, to 0.78 eV, so a level or a Fermi level under that lies in that band.", "Bare: In charge 0 the atoms ended in different forms in HSE06 and r²SCAN, so part of their difference is one of structure.", "Bare: At a level outside the gap of Al₀.₂₅Ga₀.₇₅N, one of the two charges would in time give its carrier to those bands. It stays at the defect here, since this thin cell's gap is wider or its own atoms hold it.", "With the passivant: In charge +1 it lies 1.3 Å into the Al₀.₂₅Ga₀.₇₅N from interface 1, the metal face, (0001), of Al₀.₂₅Ga₀.₇₅N under Si₃N₄.", "With the passivant: In charge 0 it lies 1.1 Å into the Al₀.₂₅Ga₀.₇₅N from interface 1, the metal face, (0001), of Al₀.₂₅Ga₀.₇₅N under Si₃N₄."], "conventions": "Edges, levels and orbitals count from each functional's own valence edge of Al₀.₂₅Ga₀.₇₅N, where that layer comes nearest to the bare defect, though a lone interstitial inside that layer counts from the edge at its own place. A built-in field makes that edge vary with depth, which moves any energy that changes the charge. A binding energy is what it takes to remove the passivant, and a reaction energy is negative where passivation gives energy off. An energy at an edge or at mid-gap has the Fermi level there in Al₀.₂₅Ga₀.₇₅N, and each defect in its lowest held charge. Atoms keep their numbers in the clean stack, added ones follow those, and z runs across the layers. Each near atom is at its periodic image nearest the defect, so a bond may cross the cell's edge. An IAO charge is an atom's charge in our DFT code's intrinsic atomic orbitals.", "band_edges_eV": {"HSE06": {"Al₀.₂₅Ga₀.₇₅N": {"valence": 0.0, "conduction": 3.72}, "amorphous Si₃N₄": {"valence": 0.78, "conduction": 5.23}}, "HISS": {"Al₀.₂₅Ga₀.₇₅N": {"valence": 0.0, "conduction": 4.6}, "amorphous Si₃N₄": {"valence": 0.71, "conduction": 5.98}}, "TASK": {"Al₀.₂₅Ga₀.₇₅N": {"valence": 0.0, "conduction": 3.68}, "amorphous Si₃N₄": {"valence": 0.88, "conduction": 5.39}}, "r²SCAN": {"Al₀.₂₅Ga₀.₇₅N": {"valence": 0.0, "conduction": 2.9}, "amorphous Si₃N₄": {"valence": 0.84, "conduction": 4.39}}, "G₀W₀ from HSE06, in the bulk crystal, on HSE06's scale, with no like correction to the defect's levels": {"known_error": "G₀W₀'s edges aren't shown to be better than the hybrids'. It has no vertex terms or vibrations, its gap of Si is 1.41 eV, or 26% over the 1.12 measured at room temperature, and a start from r²SCAN made seven crystals' gaps 6 to 15% narrower.", "Al₀.₂₅Ga₀.₇₅N": {"valence": -0.83, "conduction": 3.66}}}, "binding_energy_eV": {"against a free H atom": {"with both in charge +1": {"HSE06": 1.26, "HISS": 1.31, "r²SCAN": 1.36}, "with both in charge 0": {"HSE06": 3.37, "HISS": 3.52, "r²SCAN": 3.26}, "at the valence edge": {"HSE06": 3.24, "HISS": 3.71, "r²SCAN": 2.69}, "at mid-gap": {"HSE06": 1.38, "HISS": 1.4, "r²SCAN": 1.53}, "at the conduction edge": {"HSE06": 3.11, "HISS": 2.8, "r²SCAN": 2.98}}, "against interstitial H, as found at one place 5.8 Å into the Al₀.₂₅Ga₀.₇₅N": {"at the valence edge, where HSE06 gives that the charge +1": {"HSE06": -0.79, "r²SCAN": -0.75}, "at mid-gap, where HSE06 gives that the charge +1": {"HSE06": -0.79, "r²SCAN": -0.45}, "at the conduction edge, where HSE06 gives that the charge −1": {"HSE06": 1.87, "r²SCAN": 1.93}}}, "reaction_energy_at_mid-gap_eV": {"exchanging atoms with H₂ molecules": {"HSE06": 0.89, "HISS": 0.86, "r²SCAN": 0.8}}, "effect on the gap of Al₀.₂₅Ga₀.₇₅N": {"bare, it has a deep level in the gap; with the passivant, it has a deep level in the gap": ["HSE06", "HISS", "TASK"], "bare, it has the charge +1 across the gap, as a fixed charge or an ionised donor; with the passivant, it has a deep level in the gap": ["r²SCAN"]}, "lowest_held_charges_as_the_Fermi_level_rises_through_that_gap": {"bare": {"HSE06": ["+1", "−1"], "HISS": ["+1", "−1"], "TASK": ["+1", "−1"], "r²SCAN": ["+1"]}, "passivated": {"HSE06": ["+2", "0"], "HISS": ["+2", "0"], "TASK": ["+2", "0"], "r²SCAN": ["+2", "0"]}}, "charge_transition_levels_eV": {"bare": {"+1/0, which are never the lowest together in HSE06": {"HSE06": 3.94, "HISS": 4.54, "TASK": 3.71, "r²SCAN": 3.18}, "+1/−1": {"HSE06": 3.7, "HISS": 4.21, "TASK": 3.36, "r²SCAN": 3.06}, "0/−1, which are never the lowest together in HSE06": {"HSE06": 3.46, "HISS": 3.89, "TASK": 3.02, "r²SCAN": 2.95}}, "passivated": {"+2/+1, which are never the lowest together in HSE06": {"HSE06": 1.98, "HISS": 2.4, "TASK": 1.57, "r²SCAN": 1.33}, "+2/0": {"HSE06": 1.9, "HISS": 2.36, "TASK": 1.5, "r²SCAN": 1.3}, "+1/0, which are never the lowest together in HSE06": {"HSE06": 1.83, "HISS": 2.32, "TASK": 1.43, "r²SCAN": 1.28}}}, "agreement_of_the_functionals": {"spread_of_the_binding_energy_at_mid-gap": "0.15 eV, or 11% of HSE06's binding energy", "all_give_the_reaction_with_the_elements_one_sign": true}, "bare_at_mid-gap_in_HSE06": [{"charge": "+1", "net_spin_moment_mu_B": 0, "atoms": [{"atom": "Ge293", "bonds_angstrom": {"N105": 1.879, "N97": 1.883, "N104": 1.899, "N135": 1.931}, "bond_angles_degrees": [106.5, 108.3, 109.8, 109.8, 109.9, 112.4], "iao_charge": 1.25}], "new_bonds_angstrom": {"N97–Ge293": 1.88, "N104–Ge293": 1.9, "N105–Ge293": 1.88, "N135–Ge293": 1.93}, "largest_move_of_a_host_atom_angstrom": {"within 5 Å": 0.1, "beyond": 0.05}, "included_correction_for_periodic_images_eV": 0.11}], "passivated_in_HSE06": [{"charge": "+2", "net_spin_moment_mu_B": 0, "atoms": [{"atom": "Ge293", "bonds_angstrom": {"N105": 1.875, "N97": 1.875, "N104": 1.894, "N135": 1.988}, "bond_angles_degrees": [106.1, 109.6, 109.9, 109.9, 110.3, 111.0], "iao_charge": 1.25}, {"atom": "H294", "bonds_angstrom": {"N121": 1.013}, "iao_charge": 0.25}, {"atom": "N121", "bonds_angstrom": {"H294": 1.013, "Al106": 1.89, "Al136": 1.908, "Ga137": 1.975}, "bond_angles_degrees": [99.8, 102.1, 110.6, 112.7, 114.4, 115.6], "iao_charge": -0.91, "iao_charge_in_the_clean_stack": -0.95}, {"atom": "Ga142", "bonds_angstrom": {"N240": 1.89, "N126": 1.92, "N135": 2.014}, "bond_angles_degrees": [106.9, 110.2, 142.4], "iao_charge": 0.92, "iao_charge_in_the_clean_stack": 0.89}], "new_bonds_angstrom": {"N97–Ge293": 1.88, "N104–Ge293": 1.89, "N105–Ge293": 1.88, "N121–H294": 1.01, "N135–Ge293": 1.99}, "broken_bonds_angstrom": {"N121–Ga142": 3.06}, "largest_move_of_a_host_atom_angstrom": {"within 5 Å": 0.8, "beyond": 0.09}, "localised_orbitals": [{"eV": 3.4, "spin": "both", "filling": 0.0, "share_on_the_near_atoms": 0.58, "largest_shares": {"Ga142": 0.15, "N135": 0.1, "Ge293": 0.07, "Ga150": 0.06}}], "included_correction_for_periodic_images_eV": 0.4, "near_atoms_angstrom": {"N135": [0.05, 0.05, -0.07], "Ga149": [-0.49, -1.86, 0.31], "Ga142": [1.74, -0.22, 0.98], "Ge293": [0.06, 0.05, -2.06], "Ga150": [-1.43, 1.41, 0.54], "H294": [1.85, 1.57, -0.12], "N253": [-0.52, -1.81, 2.21], "N105": [-1.25, 1.22, -2.71], "N104": [-0.39, -1.66, -2.74], "N126": [3.13, -0.91, -0.15], "N97": [1.75, 0.55, -2.7], "N121": [2.2, 2.5, -0.35], "H156": [-1.2, 1.33, 3.12], "N240": [2.53, 0.13, 2.67], "N155": [-1.93, 1.82, 2.55], "Al136": [0.83, 3.62, 0.38], "Ga111": [3.11, -0.8, -2.13], "Ga108": [0.94, -3.05, -2.24], "Ga118": [-2.24, -2.29, -2.25], "Al106": [2.23, 2.37, -2.23], "Si211": [0.72, -2.81, 2.87], "N242": [0.16, 1.0, 4.31], "Si229": [1.86, 0.96, 3.93], "Ga137": [3.99, 2.78, 0.43]}}, {"charge": "+1", "net_spin_moment_mu_B": 1, "atoms": [{"atom": "Ge293", "bonds_angstrom": {"N105": 1.888, "N104": 1.891, "N97": 1.894}, "bond_angles_degrees": [110.2, 110.9, 112.3], "iao_charge": 0.97}, {"atom": "H294", "bonds_angstrom": {"N135": 1.03}, "iao_charge": 0.31}], "new_bonds_angstrom": {"N97–Ge293": 1.89, "N104–Ge293": 1.89, "N105–Ge293": 1.89, "N135–H294": 1.03}, "largest_move_of_a_host_atom_angstrom": {"within 5 Å": 0.85, "beyond": 0.05}, "hirshfeld_spins": {"Ge293": 0.44, "N104": 0.1, "N97": 0.09, "N105": 0.09}, "hyperfine_couplings_MHz": [{"atom": "Ge293", "isotope": "Ge-73", "isotropic": -364.0, "principal_values": [-412.1, -340.0, -339.9]}, {"atom": "H294", "isotope": "H-1", "isotropic": 41.5, "principal_values": [37.6, 39.3, 47.6]}, {"atom": "Ga149", "isotope": "Ga-69", "isotropic": -42.6, "principal_values": [-45.5, -44.8, -37.7]}, {"atom": "N135", "isotope": "N-14", "isotropic": 39.7, "principal_values": [37.2, 37.4, 44.5]}], "localised_orbitals": [{"eV": 0.64, "spin": "up", "filling": 1.0, "share_on_the_near_atoms": 0.82, "largest_shares": {"Ge293": 0.36, "N104": 0.1, "N97": 0.1, "N105": 0.09}}, {"eV": 2.62, "spin": "down", "filling": 0.0, "share_on_the_near_atoms": 0.83, "largest_shares": {"Ge293": 0.4, "N104": 0.09, "N97": 0.09, "N105": 0.08}}], "included_correction_for_periodic_images_eV": 0.1}, {"charge": "0", "net_spin_moment_mu_B": 0, "atoms": [{"atom": "Ge293", "bonds_angstrom": {"N104": 1.965, "N105": 1.977, "N97": 1.99}, "bond_angles_degrees": [103.0, 104.1, 106.0], "iao_charge": 0.69}, {"atom": "H294", "bonds_angstrom": {"N135": 1.022}, "iao_charge": 0.3}], "new_bonds_angstrom": {"N97–Ge293": 1.99, "N104–Ge293": 1.97, "N105–Ge293": 1.98, "N135–H294": 1.02}, "largest_move_of_a_host_atom_angstrom": {"within 5 Å": 1.06, "beyond": 0.07}, "localised_orbitals": [{"eV": 1.18, "spin": "both", "filling": 1.0, "share_on_the_near_atoms": 0.79, "largest_shares": {"Ge293": 0.36, "N104": 0.1, "N97": 0.09, "N105": 0.08}}], "included_correction_for_periodic_images_eV": 0.0}], "hydrogen's_vibrations_in_r²SCAN": {"charge": "0", "stretches_with_only_that_bond's_atoms_moving_per_cm": [{"bond": "N135–H294", "length_angstrom": 1.024, "with_H": {"harmonic": 3360, "anharmonic_fundamental": 3195}, "with_D": {"harmonic": 2455, "anharmonic_fundamental": 2366}}], "harmonic_modes_of_its_H_with_all_other_atoms_held_per_cm": [940, 1175, 3259], "their_zero_point_energy_eV": {"H": 0.333, "D": 0.236}}, "higher_forms_with_the_passivant": {"charge +2": {"r²SCAN": [{"eV_higher": 0.27, "net_spin_moment_mu_B": 0, "new_bonds_angstrom": {"N91–H294": 1.01, "N97–Ge293": 1.89, "N104–Ge293": 1.91, "N105–Ge293": 1.89, "N135–Ge293": 1.93}, "broken_bonds_angstrom": {"Ga76–N91": 2.97}}, {"eV_higher": 0.3, "net_spin_moment_mu_B": 0, "new_bonds_angstrom": {"N37–Ga82": 2.28, "N97–Ge293": 1.9, "N97–H294": 1.01, "N104–Ge293": 1.9, "N105–Ge293": 1.87, "N135–Ge293": 1.9}, "broken_bonds_angstrom": {"Ga82–N97": 3.05}}, {"eV_higher": 0.35, "net_spin_moment_mu_B": 0, "new_bonds_angstrom": {"N1–Ga46": 2.15, "N61–H294": 1.02, "N97–Ge293": 1.89, "N104–Ge293": 1.91, "N105–Ge293": 1.89, "N135–Ge293": 1.93}, "broken_bonds_angstrom": {"Ga46–N61": 2.79}}, {"eV_higher": 0.42, "net_spin_moment_mu_B": 0, "new_bonds_angstrom": {"N97–Ge293": 1.81, "N104–Ge293": 1.81, "N105–Ge293": 1.81, "N135–H294": 1.04}}, {"eV_higher": 0.52, "net_spin_moment_mu_B": 0, "new_bonds_angstrom": {"N97–Ge293": 1.88, "N104–Ge293": 1.89, "N105–Ge293": 1.87, "N135–Ge293": 2.04, "N135–H294": 1.03, "Ga149–H294": 1.91}, "broken_bonds_angstrom": {"N135–Ga149": 2.65}}, {"eV_higher": 0.61, "net_spin_moment_mu_B": 0, "new_bonds_angstrom": {"Ga89–H294": 1.94, "N97–Ge293": 1.88, "N104–Ge293": 1.93, "N104–H294": 1.02, "N105–Ge293": 1.88, "N135–Ge293": 1.89}, "broken_bonds_angstrom": {"Ga89–N104": 2.82}}, {"eV_higher": 0.65, "net_spin_moment_mu_B": 0, "new_bonds_angstrom": {"Ga90–H294": 1.94, "N97–Ge293": 1.88, "N104–Ge293": 1.9, "N105–Ge293": 1.9, "N105–H294": 1.01, "N135–Ge293": 1.89}, "broken_bonds_angstrom": {"Ga90–N105": 2.92}}, {"eV_higher": 0.8, "net_spin_moment_mu_B": 0, "new_bonds_angstrom": {"N97–Ge293": 1.91, "N97–H294": 1.02, "N104–Ge293": 1.89, "N105–Ge293": 1.85, "Ga111–H294": 1.91, "N135–Ge293": 1.92}, "broken_bonds_angstrom": {"N97–Ga111": 2.81}}]}, "charge +1": {"r²SCAN": [{"eV_higher": 0.87, "net_spin_moment_mu_B": 1, "new_bonds_angstrom": {"N97–Ge293": 1.9, "N104–Ge293": 1.9, "N105–Ge293": 1.89, "N121–H294": 1.04, "N135–Ge293": 1.88, "Ga142–H294": 1.92}, "broken_bonds_angstrom": {"N121–Ga142": 2.9}}, {"eV_higher": 1.56, "net_spin_moment_mu_B": 1, "new_bonds_angstrom": {"N97–H294": 1.05, "N104–Ge293": 1.91, "N105–Ge293": 1.88, "N135–Ge293": 1.93, "Ge293–H294": 1.77}}, {"eV_higher": 1.91, "net_spin_moment_mu_B": 1, "new_bonds_angstrom": {"N97–Ge293": 1.9, "N104–Ge293": 1.92, "N105–Ge293": 1.89, "Al106–H294": 1.93, "N135–Ge293": 1.96}}]}, "charge 0": {"r²SCAN": [{"eV_higher": 1.43, "net_spin_moment_mu_B": 0, "new_bonds_angstrom": {"N97–Ge293": 1.92, "N104–Ge293": 2.06, "N105–Ge293": 1.92, "Al106–H294": 1.81, "N135–Ge293": 1.98, "Ge293–H294": 1.65}}, {"eV_higher": 1.62, "net_spin_moment_mu_B": 0, "new_bonds_angstrom": {"N97–Ge293": 1.98, "N104–H294": 1.05, "N105–Ge293": 1.99, "N135–Ge293": 2.02, "Ge293–H294": 1.81}}, {"eV_higher": 1.94, "net_spin_moment_mu_B": 0, "new_bonds_angstrom": {"Ga76–H294": 1.85, "Ga82–H294": 1.84, "Ga90–H294": 1.8, "N97–Ge293": 1.89, "N104–Ge293": 1.91, "N105–Ge293": 1.88, "N135–Ge293": 1.95}}, {"eV_higher": 2.05, "net_spin_moment_mu_B": 0, "new_bonds_angstrom": {"N97–Ge293": 1.92, "N104–Ge293": 1.91, "N105–Ge293": 1.89, "N121–H294": 1.04, "N135–Ge293": 1.79, "Ga142–H294": 1.94}, "broken_bonds_angstrom": {"N121–Ga142": 2.92, "N135–Ga142": 2.69}}, {"eV_higher": 2.21, "net_spin_moment_mu_B": 0, "new_bonds_angstrom": {"N97–H294": 1.05, "N104–Ge293": 2.01, "N105–Ge293": 1.96, "N135–Ge293": 2.05, "Ge293–H294": 1.77}}, {"eV_higher": 3.28, "net_spin_moment_mu_B": 0, "new_bonds_angstrom": {"N97–Ge293": 2.07, "N97–H294": 1.02, "N104–Ge293": 2.02, "N105–Ge293": 2.0, "Ga149–Ge293": 2.71}, "broken_bonds_angstrom": {"Ga82–N97": 2.95}}]}}, "run_times": ["r²SCAN relaxation in our DFT code, 25 runs (292 to 293 atoms): 58 to 549 s each on 16 vCPUs (AMD EPYC, Intel Xeon).", "search of the defect's forms with the learned potential PET-MAD, 6 runs (292 to 293 atoms): 299 to 905 s each on 16 vCPUs (AMD EPYC, Intel Xeon).", "r²SCAN single point with a search for lower states in our DFT code, 4 runs (292 to 293 atoms): 136 to 545 s each on 16 vCPUs (AMD EPYC, Intel Xeon).", "r²SCAN rough single points on the proposed forms in our DFT code, 20 runs (292 to 293 atoms): 68 to 198 s each on 16 vCPUs (AMD EPYC, AMD EPYC 9755, Intel Xeon, Intel Xeon 6975P-C).", "r²SCAN relaxation in our DFT code, 40 runs (292 to 293 atoms): 12 to 31 s each on one H100.", "relaxations with a learned potential, and not DFT, 19 runs (292 to 293 atoms): 7 to 22 s each on one shared H100.", "r²SCAN single point with a search for lower states in our DFT code, 8 runs (292 to 293 atoms): 13 to 25 s each on one H100.", "HSE06 relaxation in our DFT code (292 atoms): 342 s on 16 vCPUs (AMD EPYC).", "HSE06 single point with a search for lower states in our DFT code, 4 runs (292 to 293 atoms): 33 to 58 s each on one H200.", "HSE06 relaxation in our DFT code, 8 runs (292 to 293 atoms): 17 to 34 s each on one H100.", "HSE06 single point with a search for lower states in our DFT code, 6 runs (292 to 293 atoms): 36 to 71 s each on one H100.", "HISS single point with a search for lower states in our DFT code, 6 runs (292 to 293 atoms): 51 to 88 s each on one H100.", "HISS single point with a search for lower states in our DFT code (292 atoms): 59 s on one H200.", "TASK single point with a search for lower states in our DFT code, 6 runs (292 to 293 atoms): 13 to 18 s each on one H100.", "TASK single point with a search for lower states in our DFT code (292 atoms): 134 s on 16 vCPUs (AMD EPYC).", "r²SCAN displacements of hydrogen in our DFT code (293 atoms): 630 s on 16 vCPUs (Intel Xeon 6975P-C).", "HSE06 relaxation in our DFT code, 5 runs (293 atoms): 14 to 27 s each on one H200."]}